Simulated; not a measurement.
{"formula": "TiRuAs", "space_group": "Ima2", "property": "electric field gradients and quadrupole couplings", "method": {"name": "r²SCAN", "program": "dft", "known_error": "In our tests on 74 crystals, none a known magnet or with a U, 83 quadrupole couplings lay typically 10% from the measured ones, but small ones can be far off, and in four salts with nearly degenerate d orbitals Fe's Mössbauer splittings were mostly 1.6 to 3 times too large."}, "notes": ["The gradients are for atoms at rest. Vzz is the tensor's principal value of largest size. A coupling is the size of eQVzz/h, for the isotope's tabulated quadrupole moment Q (Stone, IAEA, INDC(NDS)-0833, 2021). A site's number counts its element's sites in the structure's order.", "The gradients are those of the magnetic state, whose order, uneven filling of the orbitals or slight distortion can give a site a gradient or an asymmetry that the structure's symmetry forbids. Where it makes a site's atoms differ, the largest is given. An NQR line leaves out the hyperfine field of that order, which would split it.", "The remaining notes are on the crystal's structure and ground state.", "r²SCAN can give a metal moments that are too large, or that the real one lacks, and can choose the wrong order."], "caution": "The crystal's structure or ground state is in some doubt; see the notes after the results.", "values": {"sites": {"Ti1": {"Vzz_1e21_V_per_m2": -2.04, "asymmetry": 0.35, "isotope": "49Ti", "quadrupole_coupling_size_MHz": 12.2, "highest_NQR_line_MHz": 2.58}, "Ti2": {"Vzz_1e21_V_per_m2": -3.41, "asymmetry": 0.18, "isotope": "49Ti", "quadrupole_coupling_size_MHz": 20.4, "highest_NQR_line_MHz": 4.35}, "Ti3": {"Vzz_1e21_V_per_m2": -1.99, "asymmetry": 0.77, "isotope": "49Ti", "quadrupole_coupling_size_MHz": 11.9, "highest_NQR_line_MHz": 2.38}, "Ru1": {"Vzz_1e21_V_per_m2": -4.25, "asymmetry": 0.67, "isotope": "101Ru", "quadrupole_coupling_size_MHz": 47.2, "highest_NQR_line_MHz": 13.2}, "Ru2": {"Vzz_1e21_V_per_m2": -2.49, "asymmetry": 0.27, "isotope": "101Ru", "quadrupole_coupling_size_MHz": 27.7, "highest_NQR_line_MHz": 8.2}, "As1": {"Vzz_1e21_V_per_m2": 7.3, "asymmetry": 0.11, "Vzz_axis": "at 60° to its shortest bond (to Ru)", "isotope": "75As", "quadrupole_coupling_size_MHz": 54.9, "highest_NQR_line_MHz": 27.5}, "As2": {"Vzz_1e21_V_per_m2": -2.56, "asymmetry": 0.25, "Vzz_axis": "at 79° to its shortest bond (to Ru)", "isotope": "75As", "quadrupole_coupling_size_MHz": 19.2, "highest_NQR_line_MHz": 9.72}}}, "structure": {"cell": {"a": 7.355, "b": 11.182, "c": 6.49}, "sites": [["Ti", "4b", 0.25, 0.0005, 0], ["Ti", "4b", 0.25, 0.1951, 0.3762], ["Ti", "4b", 0.25, 0.7185, 0.8573], ["Ru", "4a", 0, 0, 0.331], ["Ru", "8c", 0.0404, 0.1236, 0.7052], ["As", "4b", 0.25, 0.536, 0.0847], ["As", "8c", 0.0029, 0.1669, 0.0796]], "relaxed_in": "r²SCAN", "starting_structure": "a calculated one from the Materials Project"}, "ground_state": {"method": "r²SCAN", "program": "dft", "energy_above_hull_meV_per_atom": 20, "magnetic_order": "ferromagnetic", "kind_of_order_is_decided_in_this_method": false}, "notes_on_the_results": {"notes": ["By Löwdin's projections, As1's p orbital along the axis of Vzz holds 1.19 electrons, and the two across it 1.22 each on average; As2's p orbital along the axis of Vzz holds 1.31 electrons, and the two across it 1.26 each on average. These counts move charge from anions to cations, so they compare only between sites with like neighbours, and to about 0.03 electron. In our tests an imbalance of under 0.2 electron followed the gradient poorly.", "At Ti1, Ti2, Ti3, Ru1 and Ru2, a coarser mesh of k-points may change the gradient by up to a quarter, or by 0.04 × 10²¹ V/m² where it is small.", "The remaining notes are on the crystal's structure and ground state.", "The magnetic order is undecided, since the lowest states are too close to rank with confidence."]}, "run_times": {"this_property": ["r²SCAN single point with electric field gradients, 2 runs (18 atoms, spin-polarised): 90 s (384 k-points) and 2.0 min (720 k-points) on 16 vCPUs (AMD EPYC).", "r²SCAN single point (18 atoms, 384 k-points, spin-polarised): 1.8 min on 16 vCPUs (AMD EPYC).", "Together these used 85 vCPU-minutes."]}}